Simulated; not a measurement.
{"formula": "IrAu4Zn5", "space_group": "P4/mmm", "property": "Mössbauer parameters", "of": {"nucleus": "197Au"}, "method": {"name": "r²SCAN", "program": "dft", "known_error": "Those of linear gold(I) were 11 to 38% too small, and those of square-planar gold(III) up to 1.9 mm/s off, most of all where the measured one is near zero."}, "notes": ["Spin–orbit coupling is left out, which can move the gradients at and beside Ir and Au. In our tests it moved some heavy elements' by next to nothing, and Bi's in Bi₂Se₃ by over half."], "caution": "Some of these results are doubtful; see the notes after them.", "structure": {"cell": {"a": 3.052, "c": 16.297}, "sites": [["Ir", "1a", 0, 0, 0], ["Au", "2g", 0, 0, 0.1921], ["Au", "2g", 0, 0, 0.3982], ["Zn", "1d", 0.5, 0.5, 0.5], ["Zn", "2h", 0.5, 0.5, 0.0887], ["Zn", "2h", 0.5, 0.5, 0.2949]], "relaxed_in": "r²SCAN", "starting_structure": "a calculated one from the Alexandria database"}, "values": {"sites": {"Au1": {"isomer_shift_mm_per_s": null, "quadrupole_splitting_mm_per_s": -0.28, "Vzz_1e21_V_per_m2": -2.61, "asymmetry": 0, "Vzz_axis": "along c"}, "Au2": {"isomer_shift_mm_per_s": null, "quadrupole_splitting_mm_per_s": 0.65, "Vzz_1e21_V_per_m2": 6.1, "asymmetry": 0, "Vzz_axis": "along c"}}}, "ground_state": {"method": "r²SCAN", "program": "dft", "energy_above_hull_meV_per_atom": 12, "magnetic_order": "none"}, "notes_on_the_results": {"notes": ["The parameters are for atoms at rest. Velocities are for the γ ray of 77.3 keV. The splitting has the sign of eQVzz, for the ground level's tabulated quadrupole moment Q of +547 mb (Stone, IAEA, INDC(NDS)-0833, 2021). A site's number counts its element's sites in the structure's order.", "At Au1 the isomer shift comes out as +1.67 mm/s.", "At Au2 the isomer shift comes out as +1.96 mm/s.", "At Au2, a coarser mesh of k-points changes the quadrupole splitting by 0.04 mm/s.", "By Löwdin's projections in the DFT code, Au1's d orbitals hold 9.78 electrons, and dxy + dx²−y² − (dxz + dyz)/2 − dz² is 0.00, with z along the axis of Vzz; Au2's d orbitals hold 9.79 electrons, and dxy + dx²−y² − (dxz + dyz)/2 − dz² is 0.00, with z along the axis of Vzz. These counts move charge from anions to cations, so they compare only between sites with like neighbours, and to about 0.03 electron. A positive imbalance makes Vzz more positive, but uneven p orbitals, which aren't counted, often outweigh it.", "The isomer shift is against a source in Pt, from the density at the nucleus by a straight line that is fitted to the measured shifts of 12 sites. It misses those by nearly a fifth of their range, so the shift isn't given as a value."]}, "run_times": {"this_property": ["r²SCAN single point with electric field gradients (10 atoms, 2,646 k-points): 77 s on 4 vCPUs (Intel Xeon).", "r²SCAN single point with electric field gradients on a coarser k-mesh as a check (10 atoms, 1,350 k-points): 28 s on 4 vCPUs (Intel Xeon).", "r²SCAN single point (10 atoms, 576 k-points): 27 s on 4 vCPUs (AMD EPYC).", "Together these used 8.8 vCPU-minutes."]}}